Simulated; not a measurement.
{"formula": "Sc3IrC4", "space_group": "Immm", "property": "shifts of the vibrations at Γ with pressure", "method": {"name": "harmonic modes at Γ, from force constants by perturbation theory in r²SCAN, in cells with 2% less and more volume, with the shape and atoms relaxed", "program": "The DFT code, with our own scripts for the modes and their slopes", "known_error": "In our only test on a metal, Sb, the slope was nearly twice the measured one, while in 14 insulators without moments, half of 62 measured slopes, all under 10 cm⁻¹ per GPa, were met within 0.4."}, "notes": ["A Grüneisen parameter is −d ln ν/d ln V, and a slope is that times the frequency over the bulk modulus, both at zero pressure and 0 K.", "In our tests on 20 non-magnetic metals in r²SCAN, 1.5 times the k-points along each axis changed the highest line's Grüneisen parameter by 3% or less in 18, and by 10 and 14% in the other two.", "In our tests, two codes' Grüneisen parameters differed by up to 0.15 for lines above 170 cm⁻¹, and mostly by up to 0.4 for those from 90 to 150, and none under 90 was compared.", "The k-points can move a metal's low modes far: in our tests a denser mesh raised one by half in one metal, and made a large imaginary one real in another.", "Wavevectors q are in the reciprocal axes of the conventional cell.", "The values leave out spin–orbit coupling.", "The remaining notes are on the crystal's structure and ground state.", "A measured crystal that otherwise matches it is reported with a distortion to a lower symmetry, which the calculated one lacks."], "caution": "Some of these results are doubtful; see the notes after them.", "structure": {"cell": {"a": 3.447, "b": 4.432, "c": 12.187}, "sites": [["Sc", "2a", 0, 0, 0], ["Sc", "4j", 0.5, 0, 0.3094], ["Ir", "2c", 0.5, 0.5, 0], ["C", "8l", 0, 0.3364, 0.3722]], "relaxed_in": "r²SCAN", "starting_structure": "a calculated one from the Materials Project"}, "values": {"highest_mode_slope_cm-1_per_GPa": 3.9, "highest_mode_gruneisen_parameter": 0.7, "least_gruneisen_parameter_of_modes_from_50_cm-1": 0.53, "modes": [{"frequency_cm-1": 177, "symmetry": "B3u", "allowed_in": "infrared", "gruneisen_parameter": 1.76, "slope_cm-1_per_GPa": 1.6, "kinetic_energy_and_motion": "Sc 59%, Ir 37%"}, {"frequency_cm-1": 178, "symmetry": "B1u", "allowed_in": "infrared", "gruneisen_parameter": 1.5, "slope_cm-1_per_GPa": 1.4, "kinetic_energy_and_motion": "Sc 71%, Ir 28%"}, {"frequency_cm-1": 186, "symmetry": "B2u", "allowed_in": "infrared", "gruneisen_parameter": 1.82, "slope_cm-1_per_GPa": 1.7, "kinetic_energy_and_motion": "Sc 66%, Ir 32%"}, {"frequency_cm-1": 228, "symmetry": "B3u", "allowed_in": "infrared", "gruneisen_parameter": 2.39, "slope_cm-1_per_GPa": 2.8, "kinetic_energy_and_motion": "Sc 81%"}, {"frequency_cm-1": 231, "symmetry": "B2g", "allowed_in": "Raman", "gruneisen_parameter": 1.55, "slope_cm-1_per_GPa": 1.8, "kinetic_energy_and_motion": "Sc 98%"}, {"frequency_cm-1": 277, "symmetry": "B2u", "allowed_in": "infrared", "gruneisen_parameter": 1.74, "slope_cm-1_per_GPa": 2.5, "kinetic_energy_and_motion": "Sc 86%"}, {"frequency_cm-1": 280, "symmetry": "B1u", "allowed_in": "infrared", "gruneisen_parameter": 1.64, "slope_cm-1_per_GPa": 2.4, "kinetic_energy_and_motion": "Sc 82%, Ir 17%"}, {"frequency_cm-1": 302, "symmetry": "B3g", "allowed_in": "Raman", "gruneisen_parameter": 1.14, "slope_cm-1_per_GPa": 1.8, "kinetic_energy_and_motion": "Sc 92%"}, {"frequency_cm-1": 309, "symmetry": "Ag", "allowed_in": "Raman", "gruneisen_parameter": 1.41, "slope_cm-1_per_GPa": 2.2, "kinetic_energy_and_motion": "Sc 99%"}, {"frequency_cm-1": 358, "symmetry": "B2g", "allowed_in": "Raman", "gruneisen_parameter": 1.9, "slope_cm-1_per_GPa": 3.5, "kinetic_energy_and_motion": "C 98%; shifts C₂ groups"}, {"frequency_cm-1": 370, "symmetry": "Au", "allowed_in": "neither Raman nor infrared", "gruneisen_parameter": 1.56, "slope_cm-1_per_GPa": 3.0, "kinetic_energy_and_motion": "C 100%; turns C₂ groups"}, {"frequency_cm-1": 390, "symmetry": "B3u", "allowed_in": "infrared", "gruneisen_parameter": 2.17, "slope_cm-1_per_GPa": 4.3, "kinetic_energy_and_motion": "C 76%, Sc 23%; shifts C₂ groups"}, {"frequency_cm-1": 437, "symmetry": "B3g", "allowed_in": "Raman", "gruneisen_parameter": 1.69, "slope_cm-1_per_GPa": 3.8, "kinetic_energy_and_motion": "C 93%; shifts C₂ groups"}, {"frequency_cm-1": 476, "symmetry": "B2u", "allowed_in": "infrared", "gruneisen_parameter": 1.66, "slope_cm-1_per_GPa": 4.0, "kinetic_energy_and_motion": "C 83%; shifts C₂ groups"}, {"frequency_cm-1": 478, "symmetry": "B1g", "allowed_in": "Raman", "gruneisen_parameter": 0.53, "slope_cm-1_per_GPa": 1.3, "kinetic_energy_and_motion": "C 100%; turns C₂ groups"}, {"frequency_cm-1": 521, "symmetry": "B1u", "allowed_in": "infrared", "gruneisen_parameter": 1.71, "slope_cm-1_per_GPa": 4.6, "kinetic_energy_and_motion": "C 86%; shifts C₂ groups"}, {"frequency_cm-1": 559, "symmetry": "Ag", "allowed_in": "Raman", "gruneisen_parameter": 1.53, "slope_cm-1_per_GPa": 4.4, "kinetic_energy_and_motion": "C 99%; shifts C₂ groups"}, {"frequency_cm-1": 619, "symmetry": "B3g", "allowed_in": "Raman", "gruneisen_parameter": 1.1, "slope_cm-1_per_GPa": 3.5, "kinetic_energy_and_motion": "C 99%; turns C₂ groups"}, {"frequency_cm-1": 689, "symmetry": "B2u", "allowed_in": "infrared", "gruneisen_parameter": 0.87, "slope_cm-1_per_GPa": 3.1, "kinetic_energy_and_motion": "C 99%; turns C₂ groups"}, {"frequency_cm-1": 1036, "symmetry": "B1u", "allowed_in": "infrared", "gruneisen_parameter": 0.72, "slope_cm-1_per_GPa": 3.8, "kinetic_energy_and_motion": "C 99%; stretches C–C"}, {"frequency_cm-1": 1090, "symmetry": "Ag", "allowed_in": "Raman", "gruneisen_parameter": 0.7, "slope_cm-1_per_GPa": 3.9, "kinetic_energy_and_motion": "C 100%; stretches C–C"}], "bulk_modulus_GPa": 195, "percent_change_of_axes_for_1_percent_of_volume": {"a": 0.51, "b": 0.19, "c": 0.3}}, "ground_state": {"method": "r²SCAN", "program": "dft", "energy_above_hull_meV_per_atom": 0, "magnetic_order": "none"}, "notes_on_the_results": {"notes": ["If it's really a metal, free electrons largely hide the infrared lines.", "Its harmonic spectrum, by frozen waves, has a mode of 73i cm⁻¹ at q = (1/2, 1/2, 1/2), so the crystal may distort at 0 K, and all of this is for the undistorted structure."]}, "run_times": {"this_property": ["r²SCAN relaxation in a fixed cell, 6 runs (8 atoms, 960 k-points): from 10 s (3 steps) to 18 s (5 steps) on 16 vCPUs (AMD EPYC), summing to 72 s.", "r²SCAN DFPT Γ-point phonons with their ground state, 3 runs (8 atoms, 960 k-points): 5.5 to 9.4 min each on 16 vCPUs (AMD EPYC), summing to 21 min.", "Together these used 6.0 vCPU-hours."]}}